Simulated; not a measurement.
{"formula": "K3HoV2O8", "space_group": "P-3m1", "property": "refractive index and optical absorption", "method": {"name": "r²SCAN by independent particles, moved to HSE06's gap, without excitons, local fields, phonons or spin–orbit coupling", "program": "our DFT code"}, "notes": ["The 4f electrons of Ho are held in the core, so every transition from or to them is missing, and the real crystal can absorb light below these onsets.", "The onsets share the error of HSE06's gap. In our tests on 35 oxides of early transition metals to which it gave over 4 eV, HSE06's gap was always wider than the measured one, mostly an edge of absorption, by 1.0 eV on average.", "Coordinates of k are in the reciprocal axes of the conventional cell.", "The remaining notes are on the crystal's structure and ground state.", "Ho is calculated as trivalent, with its 4f electrons held in the core, so their moment and levels are left out. Its PAW file is pslibrary's, regenerated with an added f projector that was set by agreement with VASP.", "The gap in r²SCAN is usually too narrow, but the 4f levels that are left out, above all Pr's and Tb's, can really lie inside a wide gap, and make the real one narrower still."], "structure": {"cell": {"a": 5.902, "c": 7.51}, "sites": [["K", "1a", 0, 0, 0], ["K", "2d", "1/3", "2/3", 0.3182], ["Ho", "1b", 0, 0, 0.5], ["V", "2d", "1/3", "2/3", 0.7599], ["O", "2d", "1/3", "2/3", 0.9789], ["O", "6i", 0.1746, 0.8254, 0.6779]], "relaxed_in": "r²SCAN", "starting_structure": "a calculated one from the Open Quantum Materials Database"}, "values": {"refractive_index_at_long_wavelengths": 1.82, "electronic_permittivity": 3.33, "refractive_index_at_589_nm": 1.86, "refractive_index_at_589_nm_by_polarisation": {"across c": 1.84, "along c": 1.91}, "birefringence_at_long_wavelengths": 0.072, "birefringence_at_589_nm": 0.076, "abbe_number": 29, "onset_of_direct_absorption_at_1_per_μm_eV": 5.1, "onset_above_band_gap_eV": 0.12, "onset_of_direct_absorption_at_10_per_μm_eV": 5.39, "direct_absorption_at_589_nm_per_μm": 0, "efficiency_of_an_ideal_solar_cell_0.5_μm_thick_by_direct_absorption_percent": 0.0}, "ground_state": {"method": "r²SCAN", "program": "our DFT code", "energy_above_hull_meV_per_atom": 0, "magnetic_order_without_4f_moments": "none"}, "notes_on_the_results": {"notes": ["Every transition is moved up by 1.19 eV, which makes the least direct gap 5.10 eV, as in HSE06. The band gap in HSE06 is 4.98 eV, and without phonons nothing is absorbed between the two.", "The transition across r²SCAN's least direct gap, at a point near k = (0.06, 0, 0.11), is weak: its Kane energy 2|p|²/m is 0.34 eV, as a mean over polarisations (0.17 across c and 0.69 along c). That is summed over the 2 transitions within about 0.03 eV of the lowest. The first transition at that point whose mean Kane energy is 1 eV or more lies 0.33 eV higher.", "Up to 12 eV, the mean ε₂, smoothed, has 5 peaks, of which the lowest in energy and the most prominent are 4.1 at 5.7 eV, 5.0 at 7.1 eV, 4.5 at 8.4 eV and 4.6 at 9.4 eV."], "on_the_method": {"known_error": "We have no test with 4f electrons held in the core, and in our tests on 54 other crystals with direct gaps over 1.2 eV, it missed the refractive index measured below the gap by 3% on average."}}, "run_times": {"this_property": ["Our DFT code, HSE06 single point with band energies (14 atoms, 36 k-points, bands at 4 k-points): 46 s on 16 vCPUs (AMD EPYC).", "Our DFT code, r²SCAN single point with independent-particle optics, 2 runs (14 atoms, 100 k-points): 13 s (1 k-point for the optics, 42 empty bands) and 6.3 min (62 empty bands) on 4 vCPUs (AMD EPYC).", "Together these used 38 vCPU-minutes."]}}